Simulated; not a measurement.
{"formula": "BiAsO4", "space_group": "P2_1/c", "property": "point defect", "of": {"defect": "Pb on Bi's site"}, "method": {"name": "r²SCAN supercell at one k-point, searched from several starting structures in PBEsol, corrected for its size, and set against HSE06's band edges", "program": "VASP 6.6.1, with our DFT code for the band edges and the permittivity, and pydefect 0.10.1 for the correction", "known_error": "Twenty-four acceptors' levels were 0.26 eV from measured ones on average, and mostly too deep; formation energies were 0.5 eV off for Schottky and Frenkel pairs, nearly all in halides, and a like calculation of neutral oxygen vacancies was 0.8 eV off."}, "notes": ["Charges from +1 to −1 were calculated, in a supercell of 72 atoms whose images lie 9.9 Å apart. There, at one mean-value k-point, away from Γ, VASP relaxed nine defect structures with PBEsol, and then, with r²SCAN, the best at each charge that the defect held. A relaxation stops, often at its first step in the second functional, once it is predicted to gain under 4 meV more in the first or 8 meV in the second, and that gain is counted. One that runs out of steps may have up to 50 meV left. The size correction (after Kumagai and Oba) uses a static permittivity of 23 to 73 by axis.", "Spin–orbit coupling is left out, and could move a level in the 6p shell of Pb by half an eV or more, though hardly one in its 6s shell.", "Only the nearest neighbours are listed, so longer bonds may be left out. In such a compound of Bi, HSE06's gap may be too wide as well as too narrow, and the levels' depths err with it. The edges' error also passes into the formation energies of charged states, and of those with a shallow or localised carrier.", "The remaining notes are on the crystal's structure and ground state.", "With spin–orbit coupling a gap in r²SCAN is usually too narrow, so it needn't be nearer the real one than the gap without."], "caution": "Some of these results are doubtful; see the notes after them.", "values": {"host_band_gap_eV": 4.82, "stable_charges": [-1], "further_charges_may_be_stable": true, "transition_levels": [], "formation_energy_with_fermi_level_at_valence_band_top_eV": {"-1": 2.61}, "formation_energy_with_fermi_level_in_mid_gap_eV": 0.2, "growth_for_these_energies": {"favours_the_defect": "most", "chemical_potentials_from_elements_at_0_K_eV": {"Pb": -2.16, "Bi": -2.28}, "in_equilibrium_with": ["O₂ gas at 1000 K and 1 bar", "solid PbAs₂O₆ from the Materials Project", "solid Pb₃Bi(AsO₄)₃ (structure by analogy)"]}}, "structure": {"cell": {"a": 6.744, "b": 7.206, "c": 8.301, "beta": 126.66}, "sites": [["Bi", "4e", 0.1971, 0.1323, 0.2824], ["As", "4e", 0.3137, 0.6636, 0.202], ["O", "4e", 0.1347, 0.6433, 0.6124], ["O", "4e", 0.1629, 0.5035, 0.2372], ["O", "4e", 0.3599, 0.6018, 0.0267], ["O", "4e", 0.3878, 0.2076, 0.1084]], "relaxed_in": "r²SCAN", "starting_structure": "a measured one from the Crystallography Open Database"}, "ground_state": {"method": "r²SCAN", "program": "our DFT code", "energy_above_hull_meV_per_atom": 0, "magnetic_order": "none"}, "notes_on_the_results": {"notes": ["Aligned by the mean electrostatic potential, HSE06's valence-band top lies 0.63 eV below r²SCAN's, and its conduction-band bottom 0.27 eV above r²SCAN's, whose gap is 3.92 eV with the supercell's settings. These values leave out spin–orbit coupling, which narrows the ground state's gap by 0.48 eV. Unless it is said below, a deep level stays put while those edges move, so its depth changes by that edge's shift.", "At a charge of −1, it has 8 O at 2.50 to 2.70 Å, where Bi had 8 O at 2.32 to 2.69 Å. At a charge of +1, it has 8 O at 2.26 to 2.51 Å, where Bi had 8 O at 2.32 to 2.69 Å.", "The following capture's numbers are only for information, and aren't settled, since the energy of one of its two charges isn't. At a charge of 0 the defect can capture an electron from the conduction-band bottom, which frees 3.66 eV. The atoms then move, by 3.4 amu^½ Å in mass-weighted distance, and give 0.91 eV to phonons, so the emission peaks at 2.75 eV. Of that relaxation, 0.37 eV is the correction for the cell's size, mostly for the ions' polarisation beyond it. The motion and its forces are only those within the cell. By the forces that set off that motion, the phonons' mean energy is 56 meV, and so the Huang–Rhys factor is 16. That makes the band 0.53 eV wide at half its height in the cold, and 0.60 eV at 300 K. The two states' parabolas cross 2.1 eV up, which is the classical barrier to capture without light. Any error in HSE06's gap passes into these energies. This capture is at the level (0/−1), 1.16 eV above the valence-band top and 3.66 eV below the conduction-band bottom. That isn't among the levels above, since the state at a charge of 0 misses being stable by 0.10 eV where it comes nearest. In that state, with one unpaired electron and 42% of the atoms' spin on one Pb and one O, it has 8 O at 2.38 to 2.64 Å, where Bi had 8 O at 2.32 to 2.69 Å.", "At a charge of +1, but for the move of the valence-band top to HSE06's, holes are bound hardly more deeply than in the perfect crystal, if at all, and may lie on the host. So that charge isn't counted. Whether a charge more positive than −1 is stable isn't known, since that turns on an energy that this method can't give.", "These numbers aren't settled, and are only for information. With the Fermi level at the valence-band top, the formation energy came out at 0.09 eV at a charge of +1 and 1.45 eV at 0. Counted from the valence-band top, the runs put the level (+1/−1) at 1.26 eV.", "O₂ is taken as no richer than at 1000 K and 1 bar, and all else is at 0 K. With the Fermi level less than 2.21 eV below the conduction-band bottom its energy is below zero, so it would form until it had pushed the Fermi level back.", "Another form of this crystal is 1 meV per atom lower, so this one may be unstable to a distortion that this supercell can't hold.", "The remaining notes are on the crystal's structure and ground state.", "Without spin–orbit coupling, a wide gap in r²SCAN of an oxide of Bi is typically within about 10% of the measured edge of absorption."]}, "run_times": {"this_property": ["Our DFT code, r²SCAN single point (24 atoms, 36 k-points): 14 s on 4 vCPUs (AMD EPYC).", "Our DFT code, HSE06 single point with band energies (24 atoms, 20 k-points, bands at 5 k-points): 2.2 min on 16 vCPUs (AMD EPYC).", "Our DFT code, r²SCAN single point with band energies (24 atoms, 60 k-points, bands at 4 k-points): 23 s on 4 vCPUs (AMD EPYC).", "Our DFT code, r²SCAN DFPT Γ-point phonons, permittivity and Born charges with their ground state (24 atoms, 36 k-points, further k-points of its own for the field's response): 76 s on 16 vCPUs (AMD EPYC).", "pydefect, finite-size charge corrections, 17 runs: 2 to 4 s each on 4 vCPUs (AMD EPYC), summing to 43 s.", "Its runs, timed or not, include those on the perfect crystal, and any on an element, but not those behind its hull of competing phases."]}}